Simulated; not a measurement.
{"formula": "CaPt2In3", "space_group": "Pn-3m", "property": "Bader charges", "method": {"name": "r²SCAN, with Bader's analysis of the density", "program": "our DFT code", "known_error": "In our tests on over 100 crystals, our DFT code's and VASP's mean charges of an element differed by 0.01 e in the median, and by about 0.3 e at most, in perchlorates, where our DFT code's match a calculation with all the electrons."}, "notes": ["A Bader charge is not an oxidation state: in a salt it's usually smaller, and in an alloy it also counts how the atoms share the space.", "Our own script averages the atoms' charges, and gives any maximum of the density on a bond between two like atoms of a non-metal or metalloid to those atoms.", "Electrons between the atoms, as in an electride, count as an atom's unless the density has a maximum there.", "The values leave out spin–orbit coupling."], "structure": {"origin_choice": 2, "cell": {"a": 6.53}, "sites": [["Ca", "2a", 0.25, 0.25, 0.25], ["Pt", "4b", 0, 0, 0], ["In", "6d", 0.25, 0.75, 0.75]], "relaxed_in": "r²SCAN", "starting_structure": "a calculated one from the Alexandria database"}, "values": {"mean_charges_e": {"Ca": 1.36, "Pt": -1.45, "In": 0.51}, "mean_basin_volumes_Å3": {"Ca": 13.3, "Pt": 29.1, "In": 22.6}}, "ground_state": {"method": "r²SCAN", "program": "our DFT code", "energy_above_hull_meV_per_atom": 77, "magnetic_order": "none"}, "run_times": {"this_property": ["Our DFT code, r²SCAN single point with Bader charges (12 atoms, 500 k-points): 26 s on 4 vCPUs (Intel Xeon)."]}}